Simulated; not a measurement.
{"material": "amorphous Ta₇₀Hf₂₂Nb₈ oxide", "nominal_atomic_percent": {"Hf": 6.49, "Nb": 2.36, "O": 70.5, "Ta": 20.65}, "how_its_cells_were_made": "The learned potential PET-MAD-S 1.6 cooled 6 melts of about 100 atoms (starting temperature 4300 to 4500 K) at 94 to 99 K/ps, with its pressure corrected to DFT's, to 45% of their starting temperature, and then to 300 K in a few ps. VASP, in r²SCAN+rVV10 without spin, then relaxed each glass's atoms and volume at 0 K. Springs kept the hot anions from pairing. So fast a quench leaves more disorder than a real glass has, and the composition may really crystallise or unmix.", "cell": "Number 2 of 6. One cell's values scatter about the glass's.", "atoms_in_the_cell": {"Hf": 6, "Nb": 3, "O": 72, "Ta": 21}, "structure": {"method": "A learned potential's quench, last relaxed in r²SCAN+rVV10 by our DFT code.", "cubic_cell_side_angstrom": 11.232, "positions_angstrom": {"Hf": [[9.91, 7.2, 4.9], [1.61, 0.49, 0.07], [5.92, 10.38, 10.64], [5.79, 6.08, 5.76], [5.01, 1.28, 8.17], [3.95, 5.02, 2.61]], "Nb": [[3.95, 10.59, 4.77], [10.77, 0.14, 2.67], [3.03, 10.0, 8.2]], "O": [[10.06, 5.99, 6.44], [2.09, 4.64, 1.74], [4.23, 10.89, 6.95], [11.2, 10.98, 0.89], [10.24, 10.75, 7.08], [4.02, 7.01, 1.68], [1.93, 10.3, 9.79], [4.89, 5.02, 0.55], [7.06, 7.04, 10.48], [0.41, 8.09, 5.54], [7.35, 9.53, 3.21], [9.89, 9.69, 2.7], [1.92, 4.96, 7.24], [0.46, 2.41, 6.88], [7.05, 2.4, 1.39], [5.17, 2.64, 9.76], [4.44, 6.62, 9.76], [2.81, 6.06, 4.0], [9.01, 4.56, 9.19], [5.69, 5.62, 3.51], [5.97, 8.13, 5.45], [1.09, 3.32, 4.33], [3.24, 2.22, 7.82], [6.41, 1.73, 6.84], [9.07, 7.2, 8.65], [6.38, 1.86, 3.91], [4.35, 10.97, 9.43], [9.14, 1.57, 7.87], [4.19, 9.44, 3.14], [1.37, 1.27, 2.33], [0.0, 0.5, 4.57], [9.66, 8.06, 0.2], [9.09, 7.1, 2.88], [3.94, 0.75, 3.2], [6.76, 0.66, 9.37], [8.0, 3.88, 3.65], [10.5, 4.0, 2.4], [3.01, 8.17, 8.15], [4.39, 2.9, 1.5], [9.31, 10.23, 9.39], [0.25, 6.37, 3.75], [5.73, 10.85, 4.87], [9.43, 1.36, 2.54], [7.88, 6.23, 4.84], [9.63, 2.78, 0.22], [0.24, 0.83, 9.69], [7.48, 10.5, 6.73], [1.47, 10.57, 7.37], [0.53, 3.53, 9.47], [1.66, 8.03, 0.56], [4.81, 8.77, 0.16], [7.62, 9.54, 0.39], [2.95, 10.55, 0.94], [0.02, 8.69, 9.38], [8.89, 8.8, 5.34], [3.07, 8.94, 5.39], [8.18, 4.9, 1.36], [8.33, 3.88, 6.58], [4.16, 6.16, 6.89], [2.64, 0.77, 5.25], [6.92, 6.12, 7.38], [10.86, 5.66, 0.07], [5.87, 4.09, 5.63], [8.89, 1.69, 5.24], [5.72, 0.15, 1.11], [1.4, 6.5, 9.44], [6.86, 7.24, 1.76], [3.1, 4.43, 9.42], [1.73, 8.72, 2.99], [6.93, 9.35, 9.14], [3.64, 3.36, 3.81], [2.58, 2.21, 10.91]], "Ta": [[3.1, 6.24, 8.44], [0.36, 7.4, 10.71], [3.97, 3.45, 10.82], [8.42, 8.68, 1.9], [8.17, 0.07, 8.25], [5.4, 6.89, 0.14], [1.73, 3.31, 7.99], [1.89, 7.72, 4.52], [0.78, 4.69, 3.09], [8.64, 5.46, 7.52], [0.08, 10.48, 8.77], [5.51, 1.57, 2.26], [3.24, 8.86, 1.65], [7.56, 5.8, 2.98], [2.41, 1.95, 3.82], [10.39, 1.18, 6.17], [8.66, 3.12, 1.96], [7.15, 9.47, 5.13], [7.16, 2.78, 5.45], [8.37, 8.33, 9.9], [10.3, 4.13, 10.42]]}}, "density": {"method": "The volume that VASP's r²SCAN+rVV10 gave after the learned potential's quench.", "known_error": "It was 4% from the measured density (root mean square) in 45 oxide glasses and dense films.", "g_per_cm3": 7.38}, "thermal_conductivity": {"method": "Calculated by the harmonic theory of Allen and Feldman, in r²SCAN+rVV10 without spin, by our plane-wave PAW DFT code. That relaxed the cell's atoms again at its volume, to 0.003 eV/Å, and found its force constants by perturbation theory, at 500 eV and Γ. They were interpolated to 4×4×4 wavevectors, with the long-ranged forces of the Born charges. A mode's diffusivity sums its couplings to the others by the heat flux, and we gave that sum's delta function a Gaussian's standard deviation of 1.1 meV, which is four spacings of the lower half of the modes. The modes have Bose–Einstein statistics, and the structure is frozen at every temperature. Anharmonicity, the long free paths of sound waves, any electrons' heat and a film's interfaces are left out.", "known_error": "It usually reads low, and it failed its check on films. For about 55 bulk oxide glasses at room temperature, it gave a median 0.8 of the measured value, and 0.65 to 1.1 for eight in ten. About a quarter of those were measured as diffusivities, which we multiplied by our own heat capacities. For 19 oxide and nitride films the median was 0.8 too, but that range was 0.5 to 1.6, and it predicted the changes between one laboratory's films no better than assuming none. In–Zn and In–Ga–Zn oxides read 0.45 to 0.75, and no oxide of Hf or Zr could be checked. Other temperatures are nearly unchecked, and the cold values can be much lower still, as Si₃N₄'s was at 100 K.", "at_300_k_w_per_m_k": 0.662, "along_x_y_and_z_at_300_k_w_per_m_k": [0.704, 0.67, 0.613], "by_temperature_w_per_m_k": {"100 K": 0.363, "150 K": 0.48, "200 K": 0.561, "250 K": 0.619, "300 K": 0.662, "400 K": 0.719, "500 K": 0.751, "600 K": 0.772}}, "dielectric_response": {"method": "Perturbation theory in r²SCAN+rVV10 by our DFT code, on a shifted 2×2×2 mesh, with the ions' part from the harmonic modes at Γ. One soft mode can dominate that part in a cell.", "known_error": "These weren't themselves checked against measurements. In 356 oxide cells both constants were a median 2% above those of a method in VASP, whose static constant erred by about 25% against measured oxides. That one was 1.6 to 1.8 times too high for five of nine films with much La or Zr, and only 0.4 to 0.6 of the four highest measured constants, those of Nb₂O₅, SrTa₂O₆, LaLuO₃ and a bismuth borate.", "electronic_dielectric_constant": 4.23, "static_dielectric_constant": 19.2, "mean_born_charges_e": {"Hf": 5.5, "Nb": 5.86, "O": -2.45, "Ta": 5.99}}, "run_times": ["r²SCAN+rVV10 relaxation, perturbation theory with a field and Allen–Feldman sums in our DFT code (102 atoms): 607 s on 16 vCPUs (AMD EPYC)."]}